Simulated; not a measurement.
{"title": "Electromigration: the electrons' wind on dissolved W as it jumps into a vacancy of Ag", "method": "Plane-wave PAW DFT, at 570 eV with a Fermi–Dirac smearing of 0.1 eV and no spin–orbit coupling, in a cell of 64 sites at the cold lattice. r²SCAN relaxed this named jump's ends, from shaken starts, and its path, by a nudged elastic band of five images, and searched its start and top for lower electronic states. Other routes through the crystal weren't searched here. On a spline through that band, and with no further relaxation, 21 images (half of them by symmetry) gave self-consistent Hamiltonians on 5×5×5 k-points, which the program projected on s, p and d orbitals on 2×2×2. The highest energy is that of a parabola through the top three. The wind is from our own script, and not from that program. It sets each Hamiltonian into the infinite crystal, solves for the scattered waves at the Fermi level (broadened by 0.06 eV) to all orders, fills them as a current would with one relaxation time for all, in both spins, and sums their work on the atom and its yielding neighbours. Between images it interpolates the Hamiltonians by a cubic, and takes more points of that wherever the force peaks. PBEsol and RPBE take the same path, scaled to each one's own volume of the crystal, and start from the same spin state. This is a jump in the bulk, whereas atoms in a thin line mostly move along its boundaries and faces.", "our tests": "From cells of 64 sites to ones of 108 or 125, r²SCAN's K changed by 1 to 11% for the own atoms of Al, Cu and Mo, by 9 µΩ·cm (over half of a value near zero) for Rh's, and by 40% for Ni in NiAl. From about 100 sites to twice as many, it changed by 7% for that jump and by 4% for one of Al in CuAl2. Twice as many images changed it by 2% or less for Mn in Cu and Nb in Al3Nb, by 3 and 12 µΩ·cm (17% and nearly all, of values near zero) for Ir in IrAl and Rh in RhSi, and by 6 to 48% for Co in Cu, Rh, Ir, W and Co2Si, whose electronic state seems to switch on the way. A band of 11 images changed it by at most 5% in five crooked jumps, and twice the broadening raised Mo's by 11%. On unrelaxed jumps in PBEsol, a rough second route through the program's own linear response gave the force at the top within about 15% in Cu and Al and 35% in Mo. The single relaxation time is untested, and matters most where electrons and holes nearly cancel.", "lab check": "This method missed its lab check. Against 14 firmly measured effective charges times resistivities, nearly all in noble or simple metals, the main method had the wrong sign in 1 (sodium, whose cold cell distorted), and erred by a factor of 1.7 on average, with a wrong sign counted as tenfold. Against 14 less certain ones it had the wrong sign in 4, and the factor was 3.3. In transition metals its sign was wrong in 3 of 4. Most measurements include the direct force, and laboratories differ severalfold. We found none for Ru, Mo, Rh, Ir, W or a compound.", "host": {"formula": "Ag", "structure": "fcc", "space group": "Fm-3m (225)", "a, b and c in r²SCAN, Å": [4.105, 4.105, 4.105]}, "jump": {"sites": "from the Ag site to another", "length, Å": 2.9, "in units of a, b and c": [0.0, 0.5, 0.5]}, "result": {"about": "K is the current's work over the whole jump, divided by the jump's length, the charge e and the current density. It's negative where the atom is pushed along the electrons' flow, towards the anode, and K over the metal's resistivity is the wind's part of this jump's effective charge Z*. The field's direct force isn't in it. An element's measured Z* combines all the jumps that carry it through the crystal, and a solute's also has the flow of vacancies around it.", "the wind's coefficient K, in µΩ·cm, for a current along the jump": {"r²SCAN": -530, "PBEsol": -853, "RPBE": -605}, "K with the Fermi level 0.05 eV lower and higher, in r²SCAN": [-534, -527], "direction": "As calculated, with the current along the jump, the wind pushes it along the electrons' flow in each method, and their range is 49% of their mean. This record's doubts may reach the sign too.", "the size of its mean force at 10 MA/cm², in r²SCAN, eV/µm": 0.53, "the highest energy over the start, with no current, eV": {"r²SCAN": 0.9, "PBEsol": 1.09, "RPBE": 0.88}, "rates": {"about": "The common logarithm of (kT/h) exp(−E/kT), per second, for this jump once the vacancy is there, with the highest energy as E. The prefactor is assumed, so it may be a power of ten or two off. In our tests, larger cells changed such barriers by up to 7%, or by up to about 2.5 powers of ten at 105 °C.", "105 °C": {"r²SCAN": 0.9, "PBEsol": -1.6, "RPBE": 1.2}, "400 °C": {"r²SCAN": 6.4, "PBEsol": 5.0, "RPBE": 6.6}}}, "along the path, in r²SCAN": {"the atom's progress along the jump at each image, Å": [-0.01, 0.06, 0.14, 0.24, 0.38, 0.55, 0.73, 0.92, 1.1, 1.28, 1.45, 1.63, 1.8, 1.99, 2.17, 2.35, 2.52, 2.66, 2.76, 2.84, 2.91], "energy at each image, eV": [0.0, 0.0, 0.04, 0.1, 0.19, 0.33, 0.5, 0.66, 0.79, 0.87, 0.9, 0.87, 0.79, 0.66, 0.5, 0.33, 0.19, 0.1, 0.04, 0.0, 0.0], "K in each stretch between images, µΩ·cm (none where the atom advances under 0.08 Å, though the work there counts in the whole)": [null, null, -562, -545, -517, -503, -500, -507, -518, -527, -522, -518, -507, -502, -502, -521, -543, -566, -583, null], "its nearest atoms in r²SCAN, Å": {"at the start": ["4 Ag at 2.83", "1 Ag at 2.86", "5 Ag at 2.87", "1 Ag at 2.88"], "at the top": ["4 Ag at 2.69", "2 Ag at 3.00", "2 Ag at 3.01"]}, "its moment at each image, μB": [2.5, 2.5, 2.6, 2.6, 2.7, 2.7, 2.8, 2.8, 2.8, 2.8, 2.8, 2.8, 2.8, 2.8, 2.8, 2.7, 2.7, 2.6, 2.6, 2.5, 2.5], "the whole defect's resistivity, µΩ·cm per at.%": {"by our script, with Ziman's formula, along the jump": {"at the start": 11.1, "at the middle image": 7.96}, "at the start, as a mean over directions": {"by that formula": 11.6, "by the program's own solver, in r²SCAN": 10.9}}}, "doubts": ["Some of these results are doubtful; see the notes after them."], "series": ["The electrons' wind on dissolved W in conductors for wiring", "The electrons' wind on atoms that jump 2.90 Å into a vacancy of Ag"], "structures, in r²SCAN": {"crystal": {"primitive vectors, Å": [[0.0, 2.0523, 2.0523], [2.0523, 0.0, 2.0523], [2.0523, 2.0523, 0.0]], "atoms, Å": ["Ag 0 0 0"], "supercell, in primitive vectors": [[4, 0, 0], [0, 4, 0], [0, 0, 4]]}, "the jump's two sites, Å": [[0.0, 0.0, 0.0], [0.0, 2.0523, 2.0523]], "the atom and its nearest at the start, from its first site": ["W -0.002 -0.008 -0.005", "Ag -1.967 2.029 0.046", "Ag -1.968 0.041 2.033", "Ag 1.968 0.043 2.03", "Ag 1.968 2.029 0.044", "Ag 0.001 -2.031 -2.032", "Ag 0 -2.022 2.038", "Ag -0.001 2.034 -2.021", "Ag 2.029 -2.036 -0.004", "Ag -2.03 -2.041 -0.003", "Ag -2.031 -0.004 -2.039", "Ag 2.03 -0.001 -2.041", "Ag -4.093 0.003 0.005", "Ag 4.094 0.008 0.006", "Ag 0.001 0.031 4.098", "Ag 0.001 4.097 0.031", "Ag -0.002 -4.117 0.005", "Ag -0.001 0.005 -4.118"], "the atom and its nearest at the top, from its first site": ["W 0 1.026 1.026", "Ag 2.25 -0.014 2.066", "Ag -2.25 2.066 -0.013", "Ag 2.253 2.064 -0.011", "Ag -2.253 -0.012 2.064", "Ag -0.006 -1.844 1.914", "Ag 0.006 3.896 0.138", "Ag 0.002 1.918 -1.848", "Ag -0.003 0.134 3.9", "Ag -2.044 2.051 4.033", "Ag 2.044 0.001 -1.98", "Ag 2.044 -1.983 0.002", "Ag -2.044 4.036 2.05", "Ag 2.046 2.049 4.037", "Ag -2.046 0.004 -1.985", "Ag -2.048 -1.984 0", "Ag 2.048 4.036 2.053", "Ag 0.001 4.06 4.061", "Ag -0.001 -2.008 -2.008"]}, "notes_on_the_results": {"doubts": ["The band itself, on fewer k-points, had its top at 1.12 eV.", "The functionals differ widely here. A magnetic defect's scattering depends on how near each puts its spin-split levels to the Fermi level, so the first one's value is no surer than the others'.", "The search found moments, which the wind's runs have, but the path was relaxed without them."]}, "run_times": ["r²SCAN relaxation of the perfect crystal (1 atoms): 7 s on 8 vCPUs (AMD EPYC).", "r²SCAN relaxations and nudged elastic band in the DFT code (63 atoms): 2,522 s on 16 vCPUs (AMD EPYC).", "r²SCAN single points along a jump, with their models in local orbitals, in the DFT code (63 atoms): 8,380 s on 16 vCPUs (AMD EPYC 9755).", "PBEsol stresses of the perfect crystal, for its volume, in the DFT code (1 atoms): 8 s on 8 vCPUs (AMD EPYC).", "PBEsol single points along a jump, with their models in local orbitals, in the DFT code (63 atoms): 4,738 s on 16 vCPUs (AMD EPYC).", "RPBE stresses of the perfect crystal, for its volume, in the DFT code (1 atoms): 8 s on 8 vCPUs (AMD EPYC).", "RPBE single points along a jump, with their models in local orbitals, in the DFT code (63 atoms): 2,605 s on 16 vCPUs (AMD EPYC).", "r²SCAN residual resistivity in the DFT code (63 atoms): 668 s on 16 vCPUs (AMD EPYC)."]}